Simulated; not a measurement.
{"formula": "LuMn2O5", "space_group": "Pbam", "property": "orbital make-up of the electronic states", "method": {"name": "r²SCAN+U (U = 1.7 eV on Mn), with Löwdin's projections of the states", "program": "our DFT code", "known_error": "In our tests on eleven compounds of Cr to Ni, VASP's U, which acts on other orbitals than our DFT code's, gave the d states 1 to 9 points more of the valence edge, in one made the lowest empty state another band's, and moved the d states' centre up by up to 0.4 eV and the anion's p down by up to 0.6 in the five where those were compared, while another choice of orbitals often changes a share by 10 to 60% of itself."}, "notes": ["Our DFT code projects the states on free atoms' orbitals, made orthogonal by Löwdin's method, and our own script averages over energy, so counts and shares are approximate.", "A shell's centre is the mean energy of the middle 80% of its filled states, over all its element's atoms, and its marks are the means around their 10% and 90% points. Its count includes its share of the bonds, so a formally empty shell has one too.", "What a shell has below the lowest energy that is counted, as in the 2s bands of N, O and F, is left out, so its count can be short.", "Energies are from the valence-band top, and states are counted down to −12 eV. A shell may have gaps between its marks, so its centre is a mean and needn't be a level. Weight in a distant band can pull a mark far out, and the centre too.", "The U lowers the filled states of the shell that it acts on and raises the empty ones, so these figures depend on its size.", "The shares of the highest filled and the lowest empty state are means over any states that are degenerate with them. Those within 0.3 eV can differ, since a flatter band nearby can outweigh that state.", "The rest of the states lies in shells that aren't named, such as most elements' outer s, or in no orbital, as between the atoms. Most metals' empty p shells aren't projected on, so their neighbours' counts and shares take in part of that weight.", "The d shell of Lu is wide enough to take in part of the neighbours' states, so its weight in the filled states can be too high.", "r²SCAN puts Lu's filled 4f levels too high, so their centre is too shallow.", "These states are calculated without spin–orbit coupling, which would split Lu 4f.", "The remaining notes are on the crystal's structure and ground state.", "In our tests on oxides, the gap in r²SCAN with a U missed measured ones by 0.5 eV on average, and was about as often too wide as too narrow.", "r²SCAN+U can choose the wrong magnetic order, or give one to a crystal that really has none."], "caution": "The crystal's structure or ground state is in some doubt; see the notes after the results.", "values": {"filled_shells": {"Lu 5d": {"electrons_per_atom": 1.1, "centre_eV": -3.84, "lower_mark_eV": -5.9, "upper_mark_eV": -1.7}, "Lu 4f": {"electrons_per_atom": 14.0, "centre_eV": -2.78, "lower_mark_eV": -3.2, "upper_mark_eV": -2.3}, "Mn 3d": {"electrons_per_atom": 4.8, "centre_eV": -3.94, "lower_mark_eV": -6.2, "upper_mark_eV": -1.2}, "O 2p": {"electrons_per_atom": 5.0, "centre_eV": -3.37, "lower_mark_eV": -5.7, "upper_mark_eV": -1.2}}, "shares_within_0.3_eV_of_the_valence_band_top_percent": {"O 2p": 55, "Mn 3d": 39, "the rest": 5}, "shares_within_0.3_eV_of_the_conduction_band_bottom_percent": {"Mn 3d": 57, "O 2p": 32, "Lu 5d": 3, "the rest": 9}, "shares_of_the_highest_filled_state_percent": {"O 2p": 57, "Mn 3d": 38, "the rest": 5}, "shares_of_the_lowest_empty_state_percent": {"Mn 3d": 60, "O 2p": 27, "Lu 5d": 3, "the rest": 10}}, "structure": {"cell": {"a": 7.155, "b": 8.408, "c": 5.67}, "sites": [["Lu", "4g", 0.1357, 0.3299, 0], ["Mn", "4e", 0, 0, 0.2535], ["Mn", "4h", 0.0863, 0.652, 0.5], ["O", "4f", 0, 0.5, 0.2682], ["O", "4g", 0.1643, 0.0588, 0], ["O", "4h", 0.1501, 0.071, 0.5], ["O", "8i", 0.1102, 0.7942, 0.2397]], "relaxed_in": "r²SCAN+U (U = 1.7 eV on Mn)", "starting_structure": "a measured one from the Crystallography Open Database"}, "ground_state": {"method": "r²SCAN+U", "program": "our DFT code", "energy_above_hull_meV_per_atom": 0, "magnetic_order": "antiferromagnetic"}, "notes_on_the_results": {"notes": ["The remaining notes are on the crystal's structure and ground state.", "The electrons with a U may settle in several states, and this is the lowest that a search found in this cell."]}, "run_times": {"this_property": ["Our DFT code, r²SCAN+U single point with density of states (64 atoms, 60 k-points, 320-point k-mesh for the density of states, spin-polarised): 31 min on 16 vCPUs (AMD EPYC)."]}}